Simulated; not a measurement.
{"formula": "CdSnAs2", "space_group": "I-42d", "property": "formation and cohesive energy", "units": {"formation energy": "eV per atom", "cohesive energy": "eV per atom"}, "notes": ["These energies are for 0 K, without zero-point motion, and without spin–orbit coupling unless their method names it.", "The starting structure is a calculated one from the Materials Project, with 8 atoms in the primitive cell.", "A method without structure_from relaxed the crystal itself. Its time sums all of its runs on this crystal, with any search of magnetic orders. A method with structure_from starts from that ground state, whose runs its time leaves out, and so does one with relaxed_again_from, which then relaxes the crystal by its own method. Runs on elements and free atoms, which many crystals share, are mostly left out too. Machines differ, so like runs' times can differ severalfold. K-points are counted before symmetry."], "notes_on_several_methods": [{"methods": ["r²SCAN in our DFT code", "r²SCAN+D3", "r²SCAN+D4", "r²SCAN, corrected for spin–orbit coupling"], "note": "r²SCAN puts grey tin, the reference for Sn, too far below white tin, so a metal's formation energy can be about 0.1 eV too high for each Sn atom."}], "calculated": {"the local density approximation": [{"method": "LDA", "program": "our DFT code", "notes": ["Its PAW files were made for PBE, and in tests two programs' LDA formation energies typically differed by 0.01 eV per atom, and by 0.02 in oxides."], "values": {"formation energy": -0.08}, "vCPU_hours": 0.19, "longest_run": "Our DFT code, LDA single point (8 atoms, 75 k-points, spin-polarised): 22 s on 4 vCPUs (Intel Xeon)"}], "GGAs": [{"method": "AM05", "program": "VASP 6.6.1", "values": {"formation energy": -0.11}}, {"method": "BLYP", "program": "our DFT code", "values": {"formation energy": -0.149}, "vCPU_hours": 0.25, "longest_run": "Our DFT code, BLYP single point with band energies (8 atoms, 5×5×5 k-mesh, bands at 302 k-points): 28 s on 16 vCPUs (Intel Xeon)"}, {"method": "PBE", "program": "VASP 6.6.1", "values": {"formation energy": -0.138}}, {"method": "PBE", "program": "our DFT code", "values": {"formation energy": -0.136}, "vCPU_hours": 0.22, "longest_run": "Our DFT code, PBE relaxation (8 atoms, 75 k-points, 5 steps): 34 s on 4 vCPUs (Intel Xeon)"}, {"method": "PBEsol", "program": "our DFT code", "values": {"formation energy": -0.085}, "vCPU_hours": 0.2, "longest_run": "Our DFT code, PBEsol relaxation (8 atoms, 75 k-points, 4 steps): 27 s on 4 vCPUs (Intel Xeon)"}, {"method": "PBEsol", "program": "VASP 6.6.1", "values": {"formation energy": -0.085}}, {"method": "revPBE", "program": "our DFT code", "values": {"formation energy": -0.124}, "vCPU_hours": 0.22, "longest_run": "Our DFT code, revPBE relaxation (8 atoms, 75 k-points, 5 steps): 37 s on 4 vCPUs (Intel Xeon)"}, {"method": "RPBE", "program": "our DFT code", "values": {"formation energy": -0.123}, "vCPU_hours": 0.28, "longest_run": "Our DFT code, RPBE single point with band energies (8 atoms, 5×5×5 k-mesh, bands at 303 k-points): 33 s on 16 vCPUs (Intel Xeon)"}], "GGAs with dispersion forces": [{"method": "BEEF-vdW", "program": "VASP 6.6.1", "values": {"formation energy": -0.13}}, {"method": "optB86b-vdW", "program": "VASP 6.6.1", "values": {"formation energy": -0.092}}, {"method": "optB88-vdW", "program": "VASP 6.6.1", "values": {"formation energy": -0.119}}, {"method": "PBE+D3", "program": "our DFT code", "values": {"formation energy": -0.061}, "vCPU_hours": 0.18, "longest_run": "Our DFT code, PBE+D3 relaxation (8 atoms, 75 k-points, 4 steps): 26 s on 4 vCPUs (Intel Xeon)"}, {"method": "rev-vdW-DF2", "program": "VASP 6.6.1", "values": {"formation energy": -0.106}}, {"method": "revPBE+D3", "program": "our DFT code", "values": {"formation energy": -0.003}, "vCPU_hours": 0.19, "longest_run": "Our DFT code, revPBE+D3 relaxation (8 atoms, 75 k-points, 4 steps): 30 s on 4 vCPUs (Intel Xeon)"}, {"method": "rVV10", "program": "VASP 6.6.1", "values": {"formation energy": -0.105}}, {"method": "vdW-DF-cx", "program": "VASP 6.6.1", "values": {"formation energy": -0.065}}, {"method": "vdW-DF2", "program": "VASP 6.6.1", "values": {"formation energy": -0.127}}, {"method": "vdW-DF3-opt2", "program": "VASP 6.6.1", "values": {"formation energy": -0.098}}], "meta-GGAs": [{"method": "LAK", "program": "VASP 6.6.1", "values": {"formation energy": -0.215}}, {"method": "MS2", "program": "VASP 6.6.1", "values": {"formation energy": -0.103}}, {"method": "OFR2", "program": "VASP 6.6.1", "notes": ["In our tests this functional took one or more elements, which it isn't run on, to energies that seem too low by over 0.1 eV per atom. A compound could do the same."], "values": {"formation energy": -0.156}}, {"method": "r²SCAN", "program": "our DFT code", "values": {"formation energy": -0.201, "cohesive energy": 2.72}, "vCPU_hours": 0.29, "longest_run": "Our DFT code, r²SCAN single point (8 atoms, 392 k-points): 25 s on 4 vCPUs (Intel Xeon)"}, {"method": "r²SCAN", "program": "VASP 6.6.1", "values": {"formation energy": -0.203, "cohesive energy": 2.7}}, {"method": "r²SCAN", "program": "ABINIT 10.8.3", "values": {"formation energy": -0.199}}, {"method": "r²SCAN+D3", "program": "our DFT code", "values": {"formation energy": -0.186}, "vCPU_hours": 0.31, "longest_run": "Our DFT code, r²SCAN+D3 relaxation (8 atoms, 200 k-points, 4 steps): 46 s on 4 vCPUs (AMD EPYC)"}, {"method": "r²SCAN+D4", "program": "our DFT code", "values": {"formation energy": -0.193}, "vCPU_hours": 0.32, "longest_run": "Our DFT code, r²SCAN+D4 relaxation (8 atoms, 200 k-points, 4 steps): 45 s on 4 vCPUs (AMD EPYC)"}, {"method": "r²SCAN+rVV10", "program": "our DFT code", "values": {"formation energy": -0.181, "cohesive energy": 2.91}, "vCPU_hours": 0.4, "longest_run": "Our DFT code, r²SCAN+rVV10 single point (8 atoms, 432 k-points): 29 s on 4 vCPUs (Intel Xeon)"}, {"method": "SCAN", "program": "VASP 6.6.1", "values": {"formation energy": -0.148}}, {"method": "r²SCAN+rVV10, corrected for spin–orbit coupling", "program": "our DFT code", "structure_from": "r²SCAN+rVV10", "spin_orbit_shift_from": {"formation energy": "r²SCAN+rVV10+SOC in our DFT code"}, "values": {"formation energy": -0.18}, "vCPU_hours": 0.28, "longest_run": "Our DFT code, r²SCAN+rVV10+SOC single point with density of states (8 atoms, 75 k-points, 600-point k-mesh for the density of states): 40 s on 16 vCPUs (AMD EPYC)"}, {"method": "r²SCAN, corrected for spin–orbit coupling", "program": "our DFT code", "structure_from": "r²SCAN", "spin_orbit_shift_from": {"formation energy": "r²SCAN+SOC in our DFT code"}, "values": {"formation energy": -0.2}, "vCPU_hours": 0.3, "longest_run": "Our DFT code, r²SCAN+SOC single point with density of states (8 atoms, 75 k-points, 600-point k-mesh for the density of states): 50 s on 16 vCPUs (AMD EPYC)"}], "hybrid functionals": [{"method": "B3LYP", "program": "our DFT code", "values": {"formation energy": -0.199}, "vCPU_hours": 3.2, "longest_run": "Our DFT code, B3LYP single point with band energies (8 atoms, 75 k-points, bands at 10 k-points): 3.6 min on 16 vCPUs (AMD EPYC)"}, {"method": "HSE06", "program": "our DFT code", "values": {"formation energy": -0.187}, "vCPU_hours": 2.6, "longest_run": "Our DFT code, HSE06 relaxation (8 atoms, 75 k-points, 4 steps): 3.5 min on 16 vCPUs (Intel Xeon)"}, {"method": "HSE06", "program": "VASP 6.6.1", "values": {"formation energy": -0.19}}, {"method": "HSE06+D3", "program": "our DFT code", "values": {"formation energy": -0.134}, "vCPU_hours": 1.5, "longest_run": "Our DFT code, HSE06+D3 relaxation (8 atoms, 75 k-points, 4 steps): 2.1 min on 16 vCPUs (AMD EPYC)"}, {"method": "HSEsol", "program": "our DFT code", "values": {"formation energy": -0.176}, "vCPU_hours": 1.8, "longest_run": "Our DFT code, HSEsol relaxation (8 atoms, 75 k-points, 4 steps): 2.4 min on 16 vCPUs (AMD EPYC)"}, {"method": "PBE0", "program": "our DFT code", "values": {"formation energy": -0.191}, "vCPU_hours": 1.1, "longest_run": "Our DFT code, PBE0 single point with band energies (8 atoms, 75 k-points, bands at 3 k-points): 72 s on 16 vCPUs (AMD EPYC)"}, {"method": "r²SCAN0", "program": "our DFT code", "values": {"formation energy": -0.236}, "vCPU_hours": 1.7, "longest_run": "Our DFT code, r²SCAN0 relaxation (8 atoms, 75 k-points, 5 steps): 4.2 min on 16 vCPUs (Intel Xeon)"}, {"method": "r²SCANh", "program": "our DFT code", "values": {"formation energy": -0.214}, "vCPU_hours": 2.4, "longest_run": "Our DFT code, r²SCANh relaxation (8 atoms, 75 k-points, 4 steps): 4.2 min on 16 vCPUs (Intel Xeon)"}, {"method": "HSE06, corrected for spin–orbit coupling", "program": "our DFT code", "structure_from": "HSE06", "spin_orbit_shift_from": {"formation energy": "r²SCAN+SOC in our DFT code"}, "values": {"formation energy": -0.186}, "vCPU_hours": 9.4, "longest_run": "Our DFT code, HSE06+SOC single point with band energies (8 atoms, 75 k-points, bands at 3 k-points): 5.5 min on 32 vCPUs (Intel Xeon)"}]}, "without_a_value": [{"methods": ["revTPSS in VASP"], "why": "Our set-up doesn't run it."}, {"methods": ["r²SCAN-L in VASP"], "why": "Our set-up doesn't run it."}], "notes_on_the_results": {"notes_on_several_methods": [{"methods": ["r²SCAN", "r²SCAN, corrected for spin–orbit coupling"], "note": "Its formation energy is from hcp Cd (space group P6_3/mmc), grey Sn (space group Fd-3m) and black As (space group Cmce, not its usual form)."}]}}